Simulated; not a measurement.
{"formula": "ScNiCu4", "space_group": "F-43m", "property": "plasma frequency and Fermi velocity", "method": {"name": "r²SCAN", "program": "The DFT code and BoltzTraP2 26.3.1", "known_error": "In our tests on 28 metals, its plasma frequencies missed the measured ones by 13% in the median and were mostly too high, most of all in the magnets Fe and FeSn, at 1.7 and 2.6 times the measured."}, "notes": ["BoltzTraP2 interpolated the bands from 3864 irreducible k-points. The sums over the Fermi surface are at 300 K, without spin–orbit coupling. The plasma frequency is Drude's, unscreened. All electrons are taken to have one mean free path λ, which isn't calculated. Correlations that make electrons heavier are left out."], "structure": {"cell": {"a": 6.765}, "sites": [["Sc", "4a", 0, 0, 0], ["Ni", "4c", 0.25, 0.25, 0.25], ["Cu", "16e", 0.6243, 0.6243, 0.6243]], "relaxed_in": "r²SCAN", "starting_structure": "a calculated one from the Alexandria database"}, "values": {"plasma_frequency_eV": 4.5, "rms_fermi_velocity_1e5_m_per_s": 3.49, "resistivity_times_mean_free_path_1e-16_ohm_m2": 10.2}, "ground_state": {"method": "r²SCAN", "program": "dft", "energy_above_hull_meV_per_atom": 61, "magnetic_order": "none"}, "notes_on_the_results": {"notes": ["On their own k-mesh, these sums have 0.82 states per eV and atom at the Fermi level."]}, "run_times": {"this_property": ["r²SCAN single point with band energies, 8 runs (6 atoms, 8×8×8 k-mesh): from 17 s (bands at 45 k-points) to 44 s (bands at 220 k-points) on 4 vCPUs (Intel Xeon), summing to 4.3 min.", "r²SCAN single point with band energies, 6 runs (6 atoms, 8×8×8 k-mesh): from 17 s (bands at 720 k-points) to 31 s (bands at 1,288 k-points) on 16 vCPUs (Intel Xeon), summing to 2.4 min.", "BoltzTraP2, band interpolation and Boltzmann transport, 5 runs (6 atoms, 4 bands): from 5 s (220 irreducible k-points) to 22 s (1,440 irreducible k-points) on 4 vCPUs (AMD EPYC), summing to 47 s.", "BoltzTraP2, band interpolation and Boltzmann transport (6 atoms, 4 bands, 3,864 irreducible k-points): 3.0 min on 32 vCPUs (AMD EPYC).", "Together these used 2.5 vCPU-hours."]}}